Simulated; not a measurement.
{"formula": "BiAsN", "space_group": "Cm", "property": "surface energy and band edges", "of": {"face": "(0 0 1)", "terminations": ["Bi, with As at 1.53 Å beneath it as cut", "N, with N at 0.64 Å beneath it as cut"]}, "method": {"name": "r²SCAN+rVV10 on a slab, with HSE06 for the band edges that are marked so", "program": "dft", "known_error": "In our tests on ten faces, ionisation energies were on average 0.4 eV off in HSE06 and 0.8 in r²SCAN, and up to 1.1 and 1.7 too low (MgO), and seven faces' affinities 0.3 and 0.4 eV off on average, and up to 0.9 and 1.2; the surface energy is untested."}, "notes": ["Layers, chains or molecules can stay where they began, with forces under the limit, so the outer atoms' moves are unsure.", "The cut breaks no bond between nearest neighbours.", "The slab's two sides differ, so its energy and stress are their means, and any pair of numbers is in the order of the terminations.", "The slab is bare and stoichiometric. A learned potential (PET-OMat) chose its cut, and r²SCAN+rVV10 relaxed it from the crystal's own positions, with its middle held. A reconstruction may have been missed.", "The remaining notes are on the crystal's structure and ground state.", "The ground state's two gaps alone don't show whether spin–orbit coupling has inverted the bands.", "Without spin–orbit coupling, the gap in r²SCAN+rVV10 of a compound of Pb, Bi or Po can be far wider than the real one, as it is in PbTe and Bi₂Te₃."], "caution": "Some of these results are doubtful; see the notes after them.", "values": {"mean_surface_energy_J_per_m2": 0.069, "cleavage_energy_meV_per_A2": 8.7, "ionisation_energy_eV": [3.74, 3.81], "electron_affinity_eV": [3.34, 3.41], "ionisation_energy_hse06_eV": [3.79, 3.83], "electron_affinity_hse06_eV": [3.18, 3.22], "mean_tensile_surface_stress_averaged_over_directions_N_per_m": 0.0, "outer_atoms_move_out_from_slab_middle_A": [{"Bi": -0.02}, {"N": 0.15}]}, "structure": {"cell": {"a": 6.876, "b": 3.976, "c": 13.144, "beta": 103.86}, "sites": [["Bi", "2a", 0, 0, 0], ["Bi", "2a", 0.1296, 0, 0.5558], ["As", "2a", 0.2786, 0, 0.8801], ["As", "2a", 0.5181, 0, 0.676], ["N", "2a", 0.4049, 0, 0.3014], ["N", "2a", 0.5116, 0, 0.2515]], "relaxed_in": "r²SCAN+rVV10", "starting_structure": "a calculated one from the Alexandria database", "slab": {"atoms": 12, "thickness_A": 25.5, "surface_cell": {"a": 3.98, "b": 3.97, "gamma": 60.0}}}, "ground_state": {"method": "r²SCAN+rVV10", "program": "dft", "energy_above_hull_meV_per_atom": 101, "magnetic_order": "none"}, "notes_on_the_results": {"notes": ["The values leave out spin–orbit coupling, which takes the crystal's gap from 0.40 to 0.33 eV, and can move both band edges. If it inverts the bands, the real face may have states that cross the gap.", "Another cut of this face gives 0.068 J/m², as the mean of its two sides.", "The remaining notes are on the crystal's structure and ground state.", "The crystal's relaxation moved far from the starting structure."]}, "run_times": {"this_property": ["The learned potential PET-OMat, first guess at the structure, which DFT may not use (6 atoms): 9 s on 4 vCPUs (Intel Xeon).", "The learned potential PET-OMat, screening and relaxations of candidate slabs (at most 128 atoms, 14 faces): 8.0 min on 16 vCPUs (AMD EPYC).", "r²SCAN+rVV10 single point, 4 runs (12 atoms, 64 k-points, cell with vacuum): 12 to 20 s each on 16 vCPUs (Intel Xeon), summing to 59 s.", "r²SCAN+rVV10 single point, 5 runs (6 atoms): from 9 s (25 k-points, cell with vacuum) to 33 s (192 k-points) on 4 vCPUs (Intel Xeon), summing to 83 s.", "r²SCAN+rVV10 relaxation in a fixed cell, 2 runs (6 atoms, 36 k-points, cell with vacuum, 7 steps): 26 s each on 4 vCPUs (Intel Xeon).", "r²SCAN+rVV10 relaxation in a fixed cell, 2 runs (12 atoms, 36 k-points, cell with vacuum, 2 steps): 11 to 16 s each on 16 vCPUs (Intel Xeon).", "r²SCAN+rVV10 single point with band energies, 2 runs (12 atoms, 64 k-points, bands at 34 k-points, cell with vacuum): 16 to 28 s each on 16 vCPUs (Intel Xeon).", "r²SCAN+rVV10 single point with band energies, 2 runs (6 atoms, bands at 1 k-point): 18 s (98 k-points) and 20 s (120 k-points) on 4 vCPUs (Intel Xeon).", "HSE06 single point with band energies (6 atoms, 98 k-points, bands at 5 k-points): 37 s on 16 vCPUs (Intel Xeon).", "HSE06 single point, 2 runs (6 atoms, 25 k-points, cell with vacuum): 16 to 18 s each on 16 vCPUs (Intel Xeon).", "Together these used 3.2 vCPU-hours.", "These runs were for 2 cuts of its faces together."]}}